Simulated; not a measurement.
{"formula": "BaNiF5", "space_group": "Immm", "property": "band gap", "method": {"name": "HSE06, without phonons or spin–orbit coupling", "program": "dft", "known_error": "In our tests on 44 magnetic insulators of 3d metals, HSE06 missed the measured gap, mostly an edge of absorption, by 0.7 eV on average, and was usually too wide."}, "notes": ["Whether the gap is direct is judged in the zone of the magnetic cell, which is twice as large as the crystal's primitive cell and folds its bands.", "Excitations within a partly filled d shell can absorb light far below this gap.", "The remaining notes are on the crystal's structure and ground state.", "r²SCAN+U can choose the wrong magnetic order, or give one to a crystal that really has none."], "caution": "The crystal's structure or ground state is in some doubt; see the notes after the results.", "values": {"band_gap_eV": 3.98, "gap_type": "direct", "least_direct_gap_eV": 3.98, "sizes_of_the_largest_moments_within_atomic_spheres_μB": {"Ni": 0.86}}, "structure": {"cell": {"a": 4.229, "b": 5.555, "c": 8.004}, "sites": [["Ba", "2a", 0, 0, 0], ["Ni", "2c", 0.5, 0.5, 0], ["F", "2d", 0.5, 0, 0.5], ["F", "8l", 0, 0.2355, 0.3472]], "relaxed_in": "r²SCAN+U (U = 2.4 eV on Ni)", "starting_structure": "a calculated one from the Alexandria database"}, "ground_state": {"method": "r²SCAN+U", "program": "dft", "energy_above_hull_meV_per_atom": 31, "band_gap_eV": 2.21, "magnetic_order": "antiferromagnetic"}, "notes_on_the_results": {"notes": ["The remaining notes are on the crystal's structure and ground state.", "The crystal's relaxation moved far from the starting structure.", "The crystal's relaxation began in space group C2/c with 14 atoms in the primitive cell, and ended within 0.03 Å of the higher symmetry of space group Immm.", "The crystal lies 31 meV per atom above another structure of this formula, one built by analogy with a form of BaMnF₅, in space group P2_12_12_1."]}, "run_times": {"this_property": ["HSE06 single point with band energies (14 atoms, 48 k-points, bands at 5 k-points, spin-polarised): 39 s on 16 vCPUs (AMD EPYC)."]}}